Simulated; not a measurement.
{"formula": "LaSc2O2N", "space_group": "P-3m1", "property": "optical response and colour of a metal", "method": {"name": "r²SCAN", "program": "dft", "known_error": "In our tests on 21 metals, its reflectance near 633 nm missed the measured one by 4 percentage points in the median, but by 19 to 28 in copper, TiN and AuAl₂, and in an earlier test by 38 in VN."}, "notes": ["The spectrum is that of independent particles, without local fields or spin–orbit coupling. The free electrons' damping isn't calculated, but taken as 0.1 eV. The transitions between bands are smeared by 0.1 eV, and their lifetimes, which would smooth peaks and dips, are left out.", "A reflectance is a flat surface's at normal incidence, and the colour is that of its mirror reflection in daylight. They and ε are means over polarisations. The film is free-standing and has that mean ε, and the sunlight is AM1.5G. The sphere is far smaller than the wavelength, and a value for a range is a mean over photon energy. The dip is the lowest clear local minimum from 390 to 750 nm, and its place is only rough.", "r²SCAN misplaces the f levels of La, so the transitions from or to them are unreliable.", "The lowest plasmon is taken as the first energy at which ε₁ rises through zero with an ε₂ under 2, or under 5 if that zero is sharp. The strongest peak of energy loss can lie far higher."], "structure": {"cell": {"a": 3.234, "c": 8.541}, "sites": [["La", "1a", 0, 0, 0], ["Sc", "2d", "1/3", "2/3", 0.3509], ["O", "2d", "1/3", "2/3", 0.783], ["N", "1b", 0, 0, 0.5]], "relaxed_in": "r²SCAN", "starting_structure": "a calculated one from the Open Quantum Materials Database"}, "values": {"unscreened_plasma_energy_of_free_electrons_eV": 3.85, "least_unscreened_plasma_energy_over_polarisations_eV": 2.93, "polarisation_of_plasmon_and_onset": "across c", "lowest_plasmon_eV": 2.85, "interband_onset_eV": null, "width_of_clear_window_above_plasmon_eV": 0.0, "reflectance_percent": {"450 nm": 24, "550 nm": 63, "633 nm": 71, "650 nm": 72}, "permittivity_at_633_nm": {"ε1": -7.3, "ε2": 4.4}, "dip_in_reflectance": {"wavelength_nm": 410, "reflectance_percent": 5}, "interband_ε2": {"0.5 eV": 30, "0.75 eV": 40, "1 eV": 37, "1.25 eV": 24, "1.5 eV": 11, "2 eV": 3.9, "3 eV": 1.0, "5 eV": 2.8}, "plasmonic_quality_−ε1/ε2_at_633_nm": 1.7, "colour_CIELAB": {"L*": 82, "a*": -3, "b*": 43, "C*": 43}, "sunlight_absorbed_by_an_opaque_piece_percent": 39, "daylight_through_a_10_nm_film_percent": 72, "width_of_hyperbolic_range_eV": 0.0, "absorption_of_a_small_sphere_in_water_um2_per_um3": {"400 to 700 nm": 45, "700 to 1350 nm": 5.6}, "mean_interband_ε2_from_800_to_2500_nm": 30}, "ground_state": {"method": "r²SCAN", "program": "dft", "energy_above_hull_meV_per_atom": 55, "magnetic_order": "none"}, "notes_on_the_results": {"notes": ["The free electrons' plasma energy is 3.85 eV (4.2 across c and 2.9 along c). The plasmon is given for light polarised across c, where the crystal conducts best. With the transitions between bands, the lowest plasmon lies at 2.85 eV, where that polarisation's ε₁ rises through zero and ε₂, with the free electrons' part, is 1.2. By axis, the lowest plasmons are: 2.85 eV across c and 2.48 eV (a zero at 0.57 eV is too damped) along c.", "Up to 8 eV, the mean ε₂ of the transitions between bands has local peaks of 43 at 0.8 eV and 5.9 at 4.3 eV. For light polarised across c, the ε₂ of the transitions between bands is already over 1 at 0.3 eV, the lowest energy that is looked at, so no onset is given. It is over 1 at the plasmon, so no clear window, in which it would stay under 1, opens there.", "At 633 nm, depending on the polarisation, it reflects 74% across c and 64% along c, a contrast of 10 points.", "Between 0.5 and 5 eV, a small sphere of it in water absorbs with its most prominent peak at 2.35 eV, where its cross-section for each volume is 83 μm² per μm³ and ε is −3.6 + 2.4i for the polarisation that absorbs most. The sphere's plasmon needs ε₁ near −3.5 and a small ε₂.", "From 0.58 eV to 1.11 eV, ε₁ is negative for one polarisation and positive for another, and that is the widest of several such stretches. But to count as hyperbolic it has to be larger in size than ε₂ in both, and no such range is 0.05 eV wide. Within that stretch it comes nearest at 0.95 eV, where ε is −32 + 45i across c and 23 + 34i along c."]}, "run_times": {"this_property": ["r²SCAN single point with independent-particle optics (6 atoms, 845 k-points, 74 bands, k·p interpolation between the k-points): 34 s on 4 vCPUs (AMD EPYC)."]}}